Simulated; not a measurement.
{"formula": "SrCo2(AsO4)2", "space_group": "P-1", "property": "band gap", "method": {"name": "HSE06, without phonons or spin–orbit coupling", "program": "dft", "known_error": "In our tests on 44 magnetic insulators of 3d metals, HSE06 missed the measured gap, mostly an edge of absorption, by 0.7 eV on average, and was usually too wide."}, "notes": ["Whether the gap is direct is judged in the zone of the magnetic cell, which is twice as large as the crystal's primitive cell and folds its bands.", "Excitations within a partly filled d shell can absorb light far below this gap.", "The remaining notes are on the crystal's structure and ground state.", "r²SCAN+U can choose the wrong magnetic order, or give one to a crystal that really has none."], "values": {"band_gap_eV": 4.06, "gap_type": "indirect", "least_direct_gap_eV": 4.11, "sizes_of_the_largest_moments_within_atomic_spheres_μB": {"Co": 2.6}}, "structure": {"cell": {"a": 5.676, "b": 7.008, "c": 9.482, "alpha": 106.72, "beta": 106.86, "gamma": 98.77}, "sites": [["Sr", "2i", 0.1946, 0.2433, 0.4495], ["Co", "2i", 0.0835, 0.8011, 0.9427], ["Co", "2i", 0.3322, 0.2411, 0.8515], ["As", "2i", 0.1585, 0.6815, 0.2605], ["As", "2i", 0.4566, 0.7766, 0.7972], ["O", "2i", 0.0397, 0.319, 0.9148], ["O", "2i", 0.0526, 0.8416, 0.3841], ["O", "2i", 0.1009, 0.4418, 0.2642], ["O", "2i", 0.2487, 0.9309, 0.8078], ["O", "2i", 0.2383, 0.0757, 0.1341], ["O", "2i", 0.3802, 0.6282, 0.6108], ["O", "2i", 0.4134, 0.657, 0.9252], ["O", "2i", 0.4721, 0.7703, 0.2956]], "relaxed_in": "r²SCAN+U (U = 2.3 eV on Co)", "starting_structure": "a calculated one from the Materials Project"}, "ground_state": {"method": "r²SCAN+U", "program": "dft", "energy_above_hull_meV_per_atom": 0, "band_gap_eV": 3.17, "magnetic_order": "antiferromagnetic"}, "run_times": {"this_property": ["HSE06 single point with band energies (52 atoms, 12 k-points, bands at 2 k-points, spin-polarised): 2.9 min on 32 vCPUs (AMD EPYC)."]}}